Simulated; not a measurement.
{"formula": "CaHfGe2O7", "space_group": "C2", "property": "electronic permittivity and Born charges", "method": {"name": "HSE06 perturbation theory, with the ions held, on the structure from r²SCAN", "program": "dft", "known_error": "In our tests of HSE06 on 19 crystals without moments, the electronic permittivity was typically 2% from the measured one, and at worst 35% too low."}, "notes": ["The indices and the reflectance, at normal incidence, hold well below the gap and above the vibrations, and the polarisability is by Clausius and Mossotti's relation. A single permittivity is a mean over directions, and the single index and the reflectance follow from the mean electronic permittivity. The principal indices are listed lowest first, and the birefringence is their spread.", "Tensors have x along a and y in the plane of a and b, and a Born tensor is that of the atom at its site's listed position, with a row for each direction of the field. An element's sites are numbered in the structure's order.", "The structure's stability wasn't tested in HSE06.", "The values leave out spin–orbit coupling.", "The remaining notes are on the crystal's structure and ground state.", "The gap in r²SCAN is typically 20 to 30% too narrow, by our tests."], "values": {"electronic_permittivity": 3.2, "refractive_index": 1.79, "principal_refractive_indices": [1.774, 1.788, 1.805], "birefringence": 0.03, "reflectance_below_the_gap": 0.08, "electronic_polarisability_Å3_per_formula_unit": 14.8, "electronic_permittivity_tensor": [[3.23, 0, 0.05], [0, 3.2, 0], [0.05, 0, 3.17]], "born_charges_e": [{"site": "Ca", "mean": 2.45, "tensor": [[2.57, 0, 0.2], [0, 2.57, 0], [0.19, 0, 2.21]]}, {"site": "Hf", "mean": 5.09, "tensor": [[5.25, 0, 0.13], [0, 5.07, 0], [0.19, 0, 4.95]]}, {"site": "Ge", "mean": 3.58, "tensor": [[3.7, -0.24, -0.04], [-0.3, 3.4, -0.34], [-0.04, -0.17, 3.64]]}, {"site": "O1", "mean": -1.94, "tensor": [[-3.04, 0, 0.45], [0, -1.33, 0], [0.49, 0, -1.45]]}, {"site": "O2", "mean": -2.12, "tensor": [[-1.71, -0.23, -0.67], [-0.19, -2.07, -0.37], [-0.61, -0.44, -2.57]]}, {"site": "O3", "mean": -2.14, "tensor": [[-1.75, 0.55, -0.31], [0.68, -2.7, 1.06], [-0.43, 0.97, -1.97]]}, {"site": "O4", "mean": -2.13, "tensor": [[-2.63, -0.3, 0.64], [-0.26, -1.79, 0.58], [0.65, 0.58, -1.96]]}]}, "structure": {"cell": {"a": 6.995, "b": 8.765, "c": 4.871, "beta": 101.55}, "sites": [["Ca", "2a", 0, 0, 0], ["Hf", "2a", 0, 0.6055, 0], ["Ge", "4c", 0.2196, 0.2814, 0.42], ["O", "2b", 0, 0.2098, 0.5], ["O", "4c", 0.1109, 0.7907, 0.2673], ["O", "4c", 0.1874, 0.4514, 0.2303], ["O", "4c", 0.2299, 0.6336, 0.7959]], "relaxed_in": "r²SCAN", "starting_structure": "a calculated one from the Open Quantum Materials Database"}, "ground_state": {"method": "r²SCAN", "program": "dft", "energy_above_hull_meV_per_atom": 0, "magnetic_order": "none"}, "run_times": {"this_property": ["HSE06 single point (11 atoms, 24 k-points): 10 s on 16 vCPUs (AMD EPYC).", "HSE06 DFPT permittivity and Born charges with their ground state (11 atoms, 24 k-points, further k-points of its own for the field's response): 42 s on 16 vCPUs (AMD EPYC).", "Together these used 14 vCPU-minutes."]}}